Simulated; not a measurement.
{"title": "A matched pair for the selective deposition of Mo: Mo(NMe₂)₄, with Hacac as the inhibitor, on TiN(100) and on SiO₂", "precursor": "Mo(NMe₂)₄ [tetrakis(dimethylamido)molybdenum]", "inhibitor": "Hacac [acetylacetone (enol)]", "co-reactant": "H₂ [hydrogen]", "series": ["Selective deposition: each precursor, after Hacac [acetylacetone (enol)], on two surfaces. The first is bare TiN(100), and the second is amorphous SiO₂ with 4.1 OH per nm²", "Selective deposition: Mo(NMe₂)₄ [tetrakis(dimethylamido)molybdenum], after each inhibitor, on two surfaces. The first is bare TiN(100), and the second is amorphous SiO₂ with 4.1 OH per nm²"], "method": "Plane-wave PAW DFT, on periodic slabs. Learned potentials quenched any glass and proposed the poses and paths, and r²SCAN+rVV10 refined the lowest, so it gives the structures, bond lengths and charges. The other functionals' energies are single points on those structures, with hybrids only where the slab has a gap. A lower pose or path may exist, and only a few sorts of first reaction were searched. On a layer those were up to three sorts at what is left of the surface, and one attack on the inhibitor.", "known_errors": "Such calculations failed our test of whether they predict a measured selectivity. A kinetic rule, which we fixed beforehand, turned their energies into a call of growth on one surface, on the other, or with no selectivity. It was right for 22 of 50 published cases (44%), where always saying “no selectivity” is right for 25. Of the 25 selective cases it got 6 and had 3 backwards, and it called 9 of the other 25 selective. Where all the functionals agreed it was right for 19 of 38. On 24 further cases it got 11, as does that same guess. This tests the slabs, the energies and that rule together, and says nothing of any one energy's accuracy. The simpler comparisons of rates that are given here weren't tested themselves, and neither they nor the methods' agreement should be read as a forecast of whether or where a film grows. Each surface is one small, ideal patch, which is taken to stay as it is. A rate is that of the most reactive site that was found, however scarce, so a face with few such sites can seem as reactive as one with many. Steps, grain boundaries, dirt, later reactions, the precursor's decomposition in the gas and the growth of nuclei are left out, so a ratio of first steps' rates isn't a film's selectivity. This method's transition states missed our check against measurements: r²SCAN+rVV10 put 18 of 19, mostly of small molecules on silicon and metals, lower against the gas than experiments do, and was off by 0.38 eV on average (76% of their mean size, or 3.7 decades in a rate at 250 °C), and rev-vdW-DF2 by 0.30 eV (59%). A second check judged r²SCAN+rVV10's mean errors by pass marks that we fixed beforehand. Its measurements are mostly of small molecules, and its desorptions mostly of weakly bound ones, near 200 K. The 55 free-energy barriers to desorption from metals were 22% off, mostly too high, which passes, but is no better than guessing one value for all (rev-vdW-DF2 was 30% off, mostly too low, and misses). Without Au and Ag r²SCAN+rVV10's error is 32%, which would miss. The 31 on bare oxides and graphite were 18% off, which passes (rev-vdW-DF2 was 29% off, and misses). The 20 prefactors of desorption were 1.5 decades off, mostly too high, which only just passes, but is no better than guessing one value for all. The 16 free-energy barriers to a first reaction on metals were 26% off, mostly too low, which misses (rev-vdW-DF2 was 26% off, mostly too low, and misses). The 14 free-energy barriers to a layer's decomposition on metals were 51% off, mostly too high, which misses, and is no better than guessing one value for all (rev-vdW-DF2 was 50% off, and misses). The worst was four times too high, in a perfect layer that left its fragments no free site, and 3 more layers gave no value. The 10 chances that a precursor reacts at a collision were 4.2 decades off, too high in 8, which misses, and is no better than guessing one value for all (rev-vdW-DF2 was 4.0 decades off, too high in 8, and misses). About half of those references are our estimates from the dose that saturates a face, whereas the calculation is for its best site. The 12 chances that H₂ or CH₄ reacts at a collision with a metal were 1.6 decades off, too high in 12, which passes (rev-vdW-DF2 was 1.0 decades off, too high in 10, and passes). The 43 full layers' densities were 27% off, which misses. On metals the outcome was right for 42 of 43 molecules that react on heating, and 18 of 27 that leave whole, which misses. Another 5 of its slowest cases hadn't ended. No rate was checked for a precursor of Mo, Ru or Hf, on a native oxide, or for any precursor on a layer. The SiO₂ slab isn't in its lowest form. The values here count from the slab as it was prepared, unless they say otherwise.", "definitions": "Energies are electronic ones, in eV, with no zero-point term. A binding energy, a top and a reaction energy count from the surface and the molecule apart, and are negative where they lie lower. A reaction's top is its highest saddle, or what stands in for one, and its products may lie higher still. Its barrier is that top above the whole molecule's bound state, as it's given. No barrier was searched between that state and the gas or a path's start, so the desorption barrier is taken as the binding's size. A reaction's values are those of the site where its path was followed, and its product may lie lower at another. A table of the fastest reaction's rates takes each method's own fastest at each temperature. But on a layer each reaction's way in from the gas was followed too, and gives the top where it's the harder step. A layer's loss counts from the intact layer, with any co-reactant apart. It's that of one of the better-held molecules, so a weaker one may go sooner, and the last ones later. A method that has no value for it is given r²SCAN+rVV10's in the fates. Those and the uptakes are a freshly dosed layer's, before any co-reactant. A star marks what is bound to the surface, and ·H a molecule or ligand that has taken up a hydrogen.", "rates": {"about": "Rates are by transition-state theory, from each named method's energies on r²SCAN+rVV10's structures, with a value for each temperature. The spread is the range of the methods' logarithms. rev-vdW-DF2 and optB88-vdW are close kin, so their agreement shows little. Gases are ideal, with their translation, rigid rotation, symmetry number and spin. Calculated vibrations are r²SCAN+rVV10's harmonic ones, of the whole molecule and of the surface's light atoms that it engages. A small imaginary one counts as real, and any under 50 cm⁻¹ is raised to that. Estimated vibrations come from a rule of ours, which turns a gas's rigid motions into soft vibrations and is fitted to calculated ones, so their prefactors are only typical ones. On 919 calculated states, most of them outside that fit, it misses the free energy's thermal part by 12% on average (about 13-fold in a rate at 280 °C), and by far more with bulky ligands, so it's shifted to match a like calculated state where there is one. For a bulky precursor that is bonded or reacting on an insulator's layer, that shift instead comes from fits of ours to how tightly its structure is held, made on about 4,000 calculated states. With each face left out in turn, they miss those states' thermal part by 5% on average (about threefold in a rate at 250 °C). They're less sure in the most crowded states, and at a top that is no saddle. On a conductor's layer the same fits are used, and are less sure, since they were made on insulators. They're corrected there by half of their mean miss on the clean face, for that precursor or else for others. Every site is taken to cover 0.2 nm², to match the calculated one, to ignore its neighbours and to trap each molecule that strikes it while it's empty. Desorption follows from that by detailed balance. “At once” marks a constant over kT/h, about 10¹³ s⁻¹, where this theory fails and no spread is given. A reaction's rate is how fast an unreacted site is converted for good, if that were its only reaction. A product can fall back until its by-product leaves, or until a further step uses it up, which is assumed to take a second. Only the time that a site spends unreacted is counted, so a rate can exceed that step's. A reaction with no barrier, whose product lies below the bound molecule, is taken straight from the gas, with no wait as that molecule, so its rate is an upper limit. A layer's group that leaves as a molecule counts as lost only once it's in the gas. An H atom that splits off an arriving molecule on a metal is assumed not to return. The rate includes the wait for a molecule, so it can't exceed the collisions, and methods that all reach that limit may still differ on the barrier. Tunnelling, other conformers and a weakly bound molecule's free gliding are left out, so the spread isn't the whole error. These are single steps on an ideal face, and not rates of growth.", "celsius": [150, 250, 350], "pressures_Pa": {"precursor": 10, "inhibitor": 100, "co-reactant": 100}}, "surfaces": {"TiN(100)": {"is": "bare TiN(100)", "work_function_eV": {"r²SCAN+rVV10": 2.79}}, "SiO₂": {"is": "amorphous SiO₂ with 4.1 OH per nm²", "note": "This is one patch of 1.5 nm² of one glass, whose sites differ from each other and from other patches'. It has strained small rings, and hollows about 5 Å deep.", "slab's_band_edges_from_the_vacuum_eV": {"r²SCAN+rVV10": {"highest_filled": -8.15, "lowest_empty": -1.93}, "HSE06-D3(BJ)": {"highest_filled": -9.09, "lowest_empty": -1.75}}}}, "precursor_on_the_clean_surfaces": {"TiN(100)": {"cell": "1.16 nm², 104 atoms before the gas, 3×3 k-points and 510 eV", "doubts": ["Some of these results are doubtful; see the notes after them."], "whole_molecule": {"held_by": "1 bond between its Mo and the face's N and 3 bonds between its N and the face's Ti", "shortest_distances_Å": {"its Mo to the face's N": 2.13, "its N to the face's Ti": 2.14}, "its_most_stretched_bond": "Mo–N, by 17%", "bader_charge_of_the_bound_molecule_e": -0.8, "binding_energy_eV": {"r²SCAN+rVV10": -3.27, "rev-vdW-DF2": -2.51, "optB88-vdW": -2.83, "spread": "0.76 eV (23%)"}, "vibrations": "calculated", "desorption": {"log10_prefactor_per_second_at_250_C": 22.4, "log10_rate_constant_per_second": {"r²SCAN+rVV10": [-15.4, -8.1, -3.3], "rev-vdW-DF2": [-6.3, -0.8, 2.9], "optB88-vdW": [-10.1, -3.9, 0.3], "spread": [9.1, 7.3, 6.2]}}}, "fastest_reaction_by_r²SCAN+rVV10_at_250_C": {"equation": "Mo(NMe₂)₄ → C₈H₂₃MoN₄* + H*, by C–H scission, on the face's metal atoms", "doubts": ["Some of these results are doubtful; see the notes after them."], "sort": "scission of one of its C–H bonds on the face's metal atoms", "lengths_at_its_top_Å": {"C–H, parting": 1.37}, "bader_charge_of_the_gas's_atoms_at_its_end_e": -1.11, "reaction_energy_eV": {"r²SCAN+rVV10": -3.65, "rev-vdW-DF2": -3.09, "optB88-vdW": -3.36, "spread": "0.56 eV (15%)"}, "vibrations": "calculated", "log10_prefactor_per_second_at_250_C": 11.7, "notes_on_the_results": {"doubts": ["By r²SCAN+rVV10 at 250 °C its H could return within a second, so its rate holds only if that H is carried off.", "On its path the molecule comes near its periodic image, so the values include that contact."]}}, "other_reactions": [{"equation": "Mo(NMe₂)₄ → Mo(NMe₂)₃* + NMe₂*", "doubts": ["Some of these results are doubtful; see the notes after them."], "r²SCAN+rVV10": {"reaction_energy_eV": -3.15}, "notes_on_the_results": {"doubts": ["At 250 °C its product mostly falls back.", "One of its bonds parts where no saddle was located, so its saddle is that of another stage.", "On its path the molecule comes near its periodic image, so the values include that contact."]}}], "notes_on_the_results": {"doubts": ["The bound molecule comes within 2.9 Å of its periodic image, so its energy includes that contact."]}}, "SiO₂": {"whole_molecule": {"held_by": "2 hydrogen bonds between its N and the face's H", "shortest_distances_Å": {"its N to the face's H": 1.6}, "bader_charge_of_the_bound_molecule_e": 0.19, "binding_energy_eV": {"r²SCAN+rVV10": -1.38, "rev-vdW-DF2": -1.27, "optB88-vdW": -1.58, "HSE06-D3(BJ)": -1.42, "ωB97M-V": -1.3, "spread": "0.31 eV (22%)"}, "vibrations": "calculated", "desorption": {"log10_prefactor_per_second_at_250_C": 19.6, "log10_rate_constant_per_second": {"r²SCAN+rVV10": [4.1, 7.1, 9.1], "rev-vdW-DF2": [8.1, 10.0], "optB88-vdW": [1.8, 5.2, 7.5], "HSE06-D3(BJ)": [3.7, 6.7, 8.8], "ωB97M-V": [7.9, 9.8]}}}, "fastest_reaction_by_r²SCAN+rVV10_at_250_C": {"equation": "O–H* + Mo(NMe₂)₄ → O–Mo(NMe₂)₃* + HNMe₂", "doubts": ["Some of these results are doubtful; see the notes after them."], "sort": "exchange of its NMe₂ with the face's O–H", "reaction_energy_with_the_by_product_in_the_gas_eV": {"r²SCAN+rVV10": -1.19, "rev-vdW-DF2": -1.06, "optB88-vdW": -1.35, "HSE06-D3(BJ)": -1.28, "ωB97M-V": -1.29, "spread": "0.29 eV (24%)"}, "desorption_barrier_of_the_by_product_eV": {"r²SCAN+rVV10": 0.58, "rev-vdW-DF2": 0.45, "optB88-vdW": 0.6, "HSE06-D3(BJ)": 0.39, "ωB97M-V": 0.6, "spread": "0.21 eV (36%)"}, "vibrations": "calculated", "notes_on_the_results": {"doubts": ["No barrier was found on the path to its product, so its rate is an upper limit."]}}}}, "inhibitor_on_the_clean_surfaces": {"TiN(100)": {"cell": "1.16 nm², 104 atoms before the gas, 3×3 k-points and 540 eV", "whole_molecule": {"held_by": "2 bonds between its O and the face's Ti and 1 bond between its C and the face's Ti", "shortest_distances_Å": {"its O to the face's Ti": 1.99, "its C to the face's Ti": 2.27}, "its_most_stretched_bond": "C–O, by 14%", "bader_charge_of_the_bound_molecule_e": -1.17, "binding_energy_eV": {"r²SCAN+rVV10": -2.19, "rev-vdW-DF2": -1.7, "optB88-vdW": -1.95, "spread": "0.49 eV (22%)"}, "vibrations": "calculated", "desorption": {"log10_prefactor_per_second_at_250_C": 19.9, "log10_rate_constant_per_second": {"r²SCAN+rVV10": [-0.6, 2.7], "rev-vdW-DF2": [0.3, 4.1, 6.6], "optB88-vdW": [-2.6, 1.8, 4.7]}}}, "fastest_reaction_by_r²SCAN+rVV10_at_250_C": {"equation": "Hacac → acac* + H*, by O–H scission, with the H going to the face's N", "doubts": ["Some of these results are doubtful; see the notes after them."], "sort": "scission of its O–H bond at the face's N", "lengths_at_its_top_Å": {"O–H, parting": 1.14, "H–N, forming": 1.37}, "bader_charge_of_the_gas's_atoms_at_its_end_e": -0.5, "vibrations": "calculated", "log10_prefactor_per_second_at_250_C": 14.4, "notes_on_the_results": {"doubts": ["By r²SCAN+rVV10 at 250 °C its H could return within a second, so its rate holds only if that H is carried off."]}}, "other_reactions": [{"equation": "Hacac → C₅H₇O₂* + H*, by C–H scission, with the H going to the face's N", "notes_on_the_results": {"doubts": ["At 250 °C its product mostly falls back."]}}]}, "SiO₂": {"whole_molecule": {"held_by": "1 hydrogen bond between its O and the face's H", "shortest_distances_Å": {"its O to the face's H": 1.67}, "bader_charge_of_the_bound_molecule_e": 0.05, "binding_energy_eV": {"r²SCAN+rVV10": -1.15, "rev-vdW-DF2": -1.07, "optB88-vdW": -1.32, "HSE06-D3(BJ)": -1.18, "ωB97M-V": -1.15, "spread": "0.25 eV (22%)"}, "vibrations": "calculated", "desorption": {"log10_prefactor_per_second_at_250_C": 18.1, "log10_rate_constant_per_second": {"r²SCAN+rVV10": [5.5, 7.9, 9.5], "rev-vdW-DF2": [6.5, 8.7, 10.2], "optB88-vdW": [3.5, 6.3, 8.2], "HSE06-D3(BJ)": [7.6, 9.3], "ωB97M-V": [5.5, 7.9, 9.6]}}}, "fastest_reaction_by_r²SCAN+rVV10_at_250_C": {"equation": "OH* + Hacac → acac* + H₂O", "doubts": ["Some of these results are doubtful; see the notes after them."], "sort": "condensation of its O–H with the face's O–H group", "lengths_at_its_top_Å": {"O–H, parting": 1.37, "Si–O, parting": 1.82, "H–O, forming": 1.07, "Si–O, forming": 1.77}, "desorption_barrier_of_the_by_product_eV": {"r²SCAN+rVV10": 0.53, "rev-vdW-DF2": 0.36, "optB88-vdW": 0.45, "HSE06-D3(BJ)": 0.33, "ωB97M-V": 0.49, "spread": "0.20 eV (38%)"}, "vibrations": "calculated", "log10_prefactor_per_second_at_250_C": 11.8, "notes_on_the_results": {"doubts": ["A stretch of its way has no located saddle, and a higher one may lie there."]}}, "other_reactions": [{"equation": "Hacac → acac* + H*, by O–H scission, opening one of the face's Si–O bonds", "notes_on_the_results": {"doubts": ["At 250 °C its product mostly falls back."]}}]}}, "inhibitor_layers": {"TiN(100)": {"form": "a layer of C₅H₇O₂ from Hacac, held by O–Ti bonds (Hacac → C₅H₇O₂* + ½ H₂)", "doubts": ["Some of these results are doubtful; see the notes after them."], "molecules_in_the_cell": 6, "molecules_per_nm2": 3.4, "height_Å": 5.0, "bonds_to_the_face": {"O–Ti": {"for_each_molecule": 2.0, "mean_Å": 1.98}}, "share_of_the_face_hidden_from_above": 0.95, "widest_opening_from_above_Å": 0.7, "widest_opening_with_one_missing_Å": 2.2, "energy_of_adding_the_first_eV": {"r²SCAN+rVV10": -2.22, "rev-vdW-DF2": -1.87, "optB88-vdW": -2.12, "spread": "0.35 eV (16%)"}, "loss_by_H₂": {"equation": "C₅H₇O₂* + H₂ → Hacac + H*", "note": "In r²SCAN+rVV10 its top is crossed far faster than this, and the rate is set by the escape of what leaves.", "reaction_energy_with_the_by_product_adsorbed_eV": {"r²SCAN+rVV10": 0.97, "rev-vdW-DF2": 1.17, "optB88-vdW": 1.17, "spread": "0.20 eV (21%)"}, "reaction_energy_with_the_by_product_in_the_gas_eV": {"r²SCAN+rVV10": 2.23, "rev-vdW-DF2": 1.91, "optB88-vdW": 2.25, "spread": "0.34 eV (15%)"}, "vibrations": "calculated", "log10_rate_per_molecule_per_second": {"r²SCAN+rVV10": [-16.7, -11.6, -8.1], "rev-vdW-DF2": [-12.9, -9.2, -7.2], "optB88-vdW": [-16.9, -11.8, -8.3], "spread": [4.0, 2.6, 1.1]}}, "notes_on_the_results": {"doubts": ["The program warned of the cell with 3 molecules (density in vacuum).", "The program warned of the cell with 4 molecules (density in vacuum).", "The program warned of the cell with 5 molecules (density in vacuum).", "The program warned of the cell with 7 molecules (density in vacuum).", "The program warned of the layer with a hole (density in vacuum)."]}}, "SiO₂": {"doubts": ["Some of these results are doubtful; see the notes after them."], "molecules_in_the_cell": 1, "molecules_per_nm2": 0.7, "height_Å": 4.3, "bonds_to_the_face": {"O–Si": {"for_each_molecule": 2.0, "mean_Å": 1.82}}, "hydrogen_bonds": {"the face's O–H to its O": {"for_each_molecule": 1.0, "mean_Å": 1.97}}, "share_of_the_face_hidden_from_above": 0.24, "widest_opening_from_above_Å": 8.0, "face's_protons_left_in_the_cell": {"O–H": 7}, "energy_of_adding_the_first_eV": {"r²SCAN+rVV10": -1.19, "rev-vdW-DF2": -1.0, "optB88-vdW": -1.19, "HSE06-D3(BJ)": -1.16, "ωB97M-V": -1.25, "spread": "0.25 eV (21%)"}, "notes_on_the_results": {"doubts": ["By r²SCAN+rVV10 this form wouldn't be taken up in 100 s at 100 Pa and then stay for a second, between 100 and 300 °C, so the layer may not form.", "The layer that we call full hides 24% of the face, not counting the face's own groups, and has an opening 8.0 Å wide. One more molecule can be added, and only our criterion on its energy stops the layer there."]}}}, "precursor_on_a_full_layer": {"TiN(100)": {"cell": "1.78 nm², with 244 atoms in the slab and its layer, 2×2 k-points and a cutoff of 540 eV", "not_searched": ["The clean face's reaction Mo(NMe₂)₄ → Mo(NMe₂)₃* + NMe₂* wasn't searched here."], "whole_molecule": {"held_by": "no bond or hydrogen bond, going by distances", "shortest_distances_Å": {"its H to an inhibitor's H": 2.24}, "height_of_its_Mo_above_the_undisturbed_layer's_highest_heavy_atom_Å": 4.2, "bader_charge_of_the_bound_molecule_e": 0.03, "binding_energy_eV": {"r²SCAN+rVV10": -0.56, "rev-vdW-DF2": -0.49, "optB88-vdW": -0.75, "spread": "0.26 eV (46%)"}, "vibrations": "estimated", "desorption": {"log10_rate_constant_per_second": {"r²SCAN+rVV10": ["at once", "at once", "at once"], "rev-vdW-DF2": ["at once", "at once", "at once"], "optB88-vdW": [11.1, 12.5, "at once"]}}}}, "SiO₂": "It wasn't calculated, since this layer isn't shown to stay at any of these temperatures, by any of the methods."}, "precursor_on_a_layer_with_one_molecule_missing": {"TiN(100)": {"cell": "1.78 nm², with 230 atoms in the slab and its layer, 2×2 k-points and a cutoff of 540 eV", "not_searched": ["The clean face's reaction Mo(NMe₂)₄ → Mo(NMe₂)₃* + NMe₂* wasn't searched here.", "The products of scission of one of its C–H bonds on the face's metal atoms didn't keep their bonds as DFT relaxed them."], "whole_molecule": {"held_by": "no bond or hydrogen bond, going by distances", "shortest_distances_Å": {"its H to the face's Ti": 2.77}, "height_of_its_Mo_above_the_undisturbed_layer's_highest_heavy_atom_Å": 2.2, "bader_charge_of_the_bound_molecule_e": 0.05, "binding_energy_eV": {"r²SCAN+rVV10": -0.69, "rev-vdW-DF2": -0.45, "optB88-vdW": -0.83, "spread": "0.38 eV (55%)"}, "vibrations": "estimated", "desorption": {"log10_rate_constant_per_second": {"r²SCAN+rVV10": [11.7, "at once", "at once"], "rev-vdW-DF2": ["at once", "at once", "at once"], "optB88-vdW": [10.1, 11.7, 12.8]}}}, "fastest_reaction_by_r²SCAN+rVV10_at_250_C": {"equation": "[C₅H₇O₂]* + Mo(NMe₂)₄ → NMe₂* + [C₅H₇O₂]Mo(NMe₂)₃*, where the inhibitor's group is in square brackets", "doubts": ["Some of these results are doubtful; see the notes after them."], "sort": "an attack at the O that anchors the inhibitor, with a ligand going to the face's Ti", "lengths_at_its_top_Å": {"Mo–N, parting": 2.28, "Mo–O, forming": 2.07, "N–Ti, forming": 2.57}, "reaction_energy_eV": {"r²SCAN+rVV10": 0.11, "rev-vdW-DF2": 0.6, "optB88-vdW": 0.18, "spread": "0.49 eV (445%)"}, "vibrations": "estimated", "log10_prefactor_per_second_at_250_C": 7.6, "notes_on_the_results": {"doubts": ["Its saddle wasn't followed down to the reactants and the products.", "Other bonds changed too, or an inhibitor was pushed up, and the energies include that."]}}}, "SiO₂": "It wasn't calculated, since this layer isn't shown to stay at any of these temperatures, by any of the methods."}, "comparison": {"about": "These are calculated steps on ideal slabs, and no forecast of whether or where a film grows, even where the methods agree. A rule that we built on such steps called 22 of 50 published cases of selective deposition rightly (44%), where always saying “no selectivity” gets 25. What follows comes from the same states as the rates above. The precursor's uptake is how often an empty site gains it for at least a second. Where the bound molecule stays that long, every collision is assumed to count, less any that a calculated saddle before that state turns back. Otherwise it's the collisions times the chance of its likeliest reaction that leaves its central atom there. It has a range where a product can fall back or carry that atom off, or where the whole molecule, if it ignored its neighbours, would fill most sites but leaves within a second, as the further step that uses that state up takes a second or no time. Where r²SCAN+rVV10 has a by-product leave within that second, its calculated exit is the further step, and gives no range. By our own criterion the inhibitor stays where a lone molecule takes the layer's form within 100 s at 100 Pa, and then can't return to the gas within a second. A form that loses an H to a metal, or an acidic one to a bare metallic nitride's N or a metal's adsorbed O (whose hop to the metal is assumed), stays instead unless it's over 0.2 eV uphill in free energy, with that H adsorbed or gone as H₂ at 0.1 Pa, and always where we lack the H's energy. The layer is then taken to be complete, unless heat removes one of its molecules, or takes one over the top of a scission on a metal (other than a β hydrogen's), within a second, which may only thin it, and the precursor then has no rate. Nor has it where a form that wouldn't last crosses such a top, or loses one of two fragments other than H, sooner than it returns to the gas. Otherwise, where no form stays the surface is taken to be clean, though a few molecules may still break there, and where only another form does, whose layer wasn't calculated, the precursor has no rate. A layer is full by our own cut-off on what a further molecule gains, and a missing molecule's site is as it was before the inhibitor came. Further bonds, cross-links and reactions of a molecule's leftover ligands are left out, and only a few sorts of loss were searched. A form that has given off a by-product is assumed not to return, though on a hydroxylated oxide it might, by taking a neighbouring OH's proton.", "the_inhibitor's_fate": {"TiN(100)": {"note": "These leave out its decomposition, which has no calculated rate.", "r²SCAN+rVV10": ["stays unless it decomposes", "stays unless it decomposes", "stays unless it decomposes"], "rev-vdW-DF2": ["stays unless it decomposes", "stays unless it decomposes", "stays unless it decomposes"], "optB88-vdW": ["stays unless it decomposes", "stays unless it decomposes", "stays unless it decomposes"]}, "SiO₂": {"r²SCAN+rVV10": ["reacts too slowly to stay", "doesn't stay", "doesn't stay"], "rev-vdW-DF2": ["reacts too slowly to stay", "doesn't stay", "doesn't stay"], "optB88-vdW": ["reacts too slowly to stay", "doesn't stay", "doesn't stay"], "HSE06-D3(BJ)": ["reacts too slowly to stay", "doesn't stay", "doesn't stay"], "ωB97M-V": ["reacts too slowly to stay", "reacts too slowly to stay", "doesn't stay"]}}, "log10_of_the_precursor's_uptake_on_TiN(100)_over_that_on_SiO₂": {"without the inhibitor": {"r²SCAN+rVV10": [0.0, 0.0, 0.0], "rev-vdW-DF2": [0.0, 0.0, 0.0], "optB88-vdW": [0.0, 0.0, 0.0], "spread": [0.0, 0.0, 0.0]}}, "at_250_C": {"the inhibitor": "By r²SCAN+rVV10, on TiN(100) the inhibitor stays unless it decomposes, and on SiO₂ it doesn't stay. On TiN(100) the layer's form lasts only if the H that it loses is carried off. On TiN(100) no rate is given for the layer's loss by heat. On SiO₂ the inhibitor would react in about 10^3.6 s, so a longer dose or a slightly lower barrier would leave some of it.", "without the inhibitor": "By r²SCAN+rVV10, on TiN(100) the precursor binds by 3.3 eV and stays, and is assumed to be taken up at every collision, which is an upper limit, as any barrier on its way in is left out. On SiO₂ the precursor is taken up by reacting (O–H* + Mo(NMe₂)₄ → O–Mo(NMe₂)₃* + HNMe₂), at about 10^4 s⁻¹. On SiO₂ DFT didn't search for a barrier on the way to that path's start, so the rate may be too high. Its calculated uptake is within tenfold on the two by all 3 methods. It's over 1 s⁻¹ on both by all 3 methods."}}, "run_times": {"about": "Measured hours of all the calculations that this pair draws on, most of which other records share. A card is a GPU.", "programs": ["dft", "dft", "PET-MAD-S 1.6.0", "dft-python", "simple-dftd3 1.7"], "r²SCAN+rVV10": {"core_hours": 1912.9}, "rev-vdW-DF2": {"core_hours": 135.72}, "optB88-vdW": {"core_hours": 153.3}, "HSE06-D3(BJ)": {"core_hours": 0.24, "card_hours": 0.09}, "ωB97M-V": {"core_hours": 0.57, "card_hours": 0.19}, "searches, and other runs": {"core_hours": 761.8, "card_hours": 0.25}}}